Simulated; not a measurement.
{"title": "H₂O breaking the Si–Si back bond of (*Si)₃SiF, on Si(111), with one H on each top Si atom", "sort": "cleavage of a back bond", "process": "chemical etching, by neutral molecules or atoms in a vacuum, with no ions, light or solvent", "equation": "(*Si)₃SiF + H₂O(g) → (*Si)₂SiF(OH) + *SiH", "notation": "A star marks an atom that is bound to the rest of the solid, a dot a dangling bond, and (g) one molecule or atom in the gas.", "surface": "Si(111), with one H on each top Si atom. On the reacting Si atom, F took the place of H.", "molecules": ["H₂O, water"], "series": [{"series": "A molecule breaks one of a surface atom's bonds (the proton's relay: none; the surface: Si(111), with one H on each top Si atom; the site: 1; the bond: to *Si (a back bond); the atom's end groups: F; the atom's bonds to the solid: 3)", "what_changes": "the etchant", "here": "H₂O"}, {"series": "A molecule breaks one of a surface atom's bonds (the etchant: H₂O; the proton's relay: none; the surface: Si(111), with one H on each top Si atom; the site: 1; the bond: to *Si (a back bond); the atom's bonds to the solid: 3)", "what_changes": "the atom's end groups", "here": "F"}, {"series": "A molecule breaks one of a surface atom's bonds (the etchant: H₂O; the proton's relay: none; the atom's end groups: F; the atom's bonds to the solid: 3; the kind of bond: one to the solid)", "what_changes": "the surface and its site, and where an atom has unlike bonds the one that breaks", "here": "Si(111), with one H on each top Si atom; site 1; (*Si)₃SiF; bond to *Si (a back bond)"}, {"series": "A molecule breaks one of a surface atom's bonds (the etchant: H₂O; the proton's relay: none; the surface: Si(111), with one H on each top Si atom; the site: 1; the atom's end groups at first: F; the kind of bond: one to the solid; the earlier steps' gas: HF)", "what_changes": "the number of earlier steps on that atom", "here": "0, (*Si)₃SiF, bond to *Si (a back bond)"}], "method": {"slab": "The slab was cut from the bulk crystal, with 3 bilayers and an H-capped back. The lowest bilayer and its H are held. For this record DFT relaxed all but the 27 held atoms of the slab's 72 (Si₅₄H₁₇F), in a periodic cell of 11.53 by 11.53 Å at 120° (1.15 nm²) that is 25 Å high.", "dft": "Plane-wave PAW DFT, with a cutoff of 570 eV (around which the plane waves fade out), a 2×2 mesh of k-points shifted from Γ by 0.5 and 0.5 of a step, Gaussian smearing of 0.01 eV and a dipole correction. Each gas is one molecule in a box, at the same cutoff. Structures were converged on r²SCAN+rVV10's own forces, to 0.03 eV/Å unless a doubt says otherwise, by our optimiser, in which a learned potential only chooses the next point. Each energy is then a single point with a search for lower electronic states, magnetic ones included. The values in HSE06-D3(BJ), rev-vdW-DF2, RPBE and ωB97M-V are such single points on r²SCAN+rVV10's structures, and not those methods' own minima or saddles. RPBE has no dispersion term, so can put a state that dispersion binds, as it does a large adsorbed molecule, far too high. The values on a finer k-mesh are single points on the same structures.", "search": "Paths were searched with the potential PET-MAD (PET-MAD-S 1.6, learned from r²SCAN without spin), with D3(BJ) added. From 3 choices of reacting atoms it relaxed 105 poses with the bonds half made, tried to climb from 11 of them to saddles, and drove the bonds from 10 other starts, and found 21 paths, repeats included. 2 of the lowest paths were then tried in DFT. The record gives one that runs downhill from the gas if there is one, and otherwise the lowest, preferring those without side reactions. Each saddle has a negative curvature in DFT, and was followed down on both sides. A lower path, or another reaction altogether, may exist. Any barrier between the gas and the path's start wasn't searched for in DFT. Beside those counts, a second search from 30 new starts, with another learned potential, offered DFT one further path. The lowest product was also sought by a second search, from new starts.", "clusters": "A value “on a cluster” is the slab's in ωB97M-V, plus the named method's less ωB97M-V's on H17FOSi7, which is cut from each structure around the reacting atoms, with H on its 13 cut bonds. A gas is its own cluster. Those runs are the DFT code's, all-electron and scalar-relativistic, with the functionals in x2c-TZVPPall with added diffuse functions, and with no counterpoise correction. CCSD(T) is on restricted Hartree–Fock orbitals, with a frozen core and frozen natural orbitals, in x2c-TZVPPall, and MP2 adds the step to x2c-QZVPPall with diffuse functions, without extrapolating. Whatever the cluster leaves out, such as most of a molecule's binding by dispersion, stays the hybrid's. As a test of the cut, the change from r²SCAN+rVV10 to ωB97M-V in the barrier differs by 0.01 eV between cluster and slab, or 1% of that value.", "zero_point_terms": "They are harmonic, from the vibrations of 13 atoms at and around the reacting bonds, with all the others held.", "warnings": "The optimiser's points go through the program's interface for dynamics, which can warn of a trajectory's energy whenever the search jumps to an unrelated structure. A real change of electronic state at a given structure shows against its single point, and is then listed as a doubt."}, "known_errors": ["Where 17 saddles from the same search were set against experiments, mostly for small molecules on silicon and metals, r²SCAN+rVV10's energy from the gas was off by 0.38 eV on average (70% of their mean size), and too low in 16. Against seven measured activation energies of eliminations from silanes, halodisilanes and germanes in the gas, r²SCAN+rVV10 with zero-point terms was off by 0.18 eV on average (8%), and missed our mark on the changes between like reactions (0.28 eV off, or about 100% of their mean size). On those molecules ωB97M-V (7%) and CCSD(T) (5%) met our marks. The highest step of one atom's removal didn't predict the measured activation energies of eight whole etches of Si and SiO₂, and missed our mark. Three of those, all by halogens or their atoms, had a stage for which no path to a stable product was found, and the other five were off by 0.8 eV on average (about 80%).", "In a random 44 steps with a whole barrier, a harder search from another seed moved that by a mean 0.04 eV (3%), and lowered no highest saddle by over 0.05 eV, but in two it found only a barrier 0.3 or 0.5 eV (5 or 48%) higher. Of eight with a partial or stray path, it lowered one by 1.05 eV (75% of those barriers' mean). Of 11 with no barrier, it gave a saddle in one. ", "Energies are electronic ones, extrapolated to no smearing, with no zero-point, thermal or entropy terms and no spin–orbit coupling. They hold for this slab and coverage, and the slab's size wasn't varied for this case."], "reacting_bonds": {"mechanism_searched": "The reacting Si atom gains OH, and the Si atom from which it parts gains H.", "site_and_mechanism": "directly", "bonds_to_form": ["Si46–O73", "Si37–H74"], "bonds_to_break": ["O73–H74", "Si46–Si37"]}, "outcome": "One saddle was found on the path.", "values": [{"quantity": "barrier", "definition": "The energy of the saddle less that of the path's start.", "eV": {"r²SCAN+rVV10": 1.63, "CCSD(T) on a cluster": 1.93, "HSE06-D3(BJ)": 1.8, "rev-vdW-DF2": 1.65, "RPBE": 1.99, "ωB97M-V": 1.8, "r²SCAN+rVV10 on a finer k-mesh": 1.64}, "agreement": "The slab's 4 methods with dispersion span 0.17 eV, or 10% of r²SCAN+rVV10's value.", "zero_point_term_to_add_eV": {"r²SCAN+rVV10": -0.12}}, {"quantity": "saddle's energy from the gas", "definition": "The energy of the saddle less that of the reactants apart. It's negative where the saddle lies below the gas's level.", "eV": {"r²SCAN+rVV10": 1.43, "CCSD(T) on a cluster": 1.73, "HSE06-D3(BJ)": 1.59, "rev-vdW-DF2": 1.46, "RPBE": 1.99, "ωB97M-V": 1.59, "r²SCAN+rVV10 on a finer k-mesh": 1.43}, "agreement": "The slab's 4 methods with dispersion agree on the sign, and span 0.16 eV, or 11% of r²SCAN+rVV10's value. RPBE, without dispersion, has the same sign as r²SCAN+rVV10.", "zero_point_term_to_add_eV": {"r²SCAN+rVV10": -0.06}}, {"quantity": "reverse barrier", "definition": "The energy of the saddle less that of the path's end.", "eV": {"r²SCAN+rVV10": 1.69, "CCSD(T) on a cluster": 1.92, "HSE06-D3(BJ)": 1.68, "rev-vdW-DF2": 1.61, "RPBE": 1.59, "ωB97M-V": 1.9, "r²SCAN+rVV10 on a finer k-mesh": 1.69}, "agreement": "The slab's 4 methods with dispersion span 0.29 eV, or 17% of r²SCAN+rVV10's value.", "zero_point_term_to_add_eV": {"r²SCAN+rVV10": -0.08}}, {"quantity": "adsorption energy", "definition": "The energy of the path's start less that of the reactants apart. It's negative where the gas binds, before it reacts. Only places near the reacting sites were searched.", "eV": {"r²SCAN+rVV10": -0.21, "CCSD(T) on a cluster": -0.2, "HSE06-D3(BJ)": -0.21, "rev-vdW-DF2": -0.19, "RPBE": -0.01, "ωB97M-V": -0.21, "r²SCAN+rVV10 on a finer k-mesh": -0.21}, "agreement": "The slab's 4 methods with dispersion agree on the sign, and span 0.02 eV, or 10% of r²SCAN+rVV10's value.", "zero_point_term_to_add_eV": {"r²SCAN+rVV10": 0.05}}, {"quantity": "reaction energy", "definition": "The energy of the path's end less that of the reactants apart. It's negative where the step releases energy. The product is the minimum in which this path ends, and may not be the lowest.", "eV": {"r²SCAN+rVV10": -0.26, "CCSD(T) on a cluster": -0.2, "HSE06-D3(BJ)": -0.09, "rev-vdW-DF2": -0.16, "RPBE": 0.4, "ωB97M-V": -0.31, "r²SCAN+rVV10 on a finer k-mesh": -0.26}, "agreement": "The slab's 4 methods with dispersion agree on the sign, and span 0.22 eV, or 85% of r²SCAN+rVV10's value. RPBE, without dispersion, has the opposite sign to r²SCAN+rVV10.", "zero_point_term_to_add_eV": {"r²SCAN+rVV10": 0.02}}], "rate_constants": {"about": "log₁₀ of rates in s⁻¹ over one saddle at one site, by harmonic transition-state theory. Each takes its method's energies, and r²SCAN+rVV10's quantum vibrations of the atoms that the zero-point terms cover, with those under 50 cm⁻¹ raised to that. The spread is that of the methods with dispersion. It isn't the whole error, since tunnelling, other paths, anharmonic motion and the other atoms' entropy are left out. None is given where a barrier is too low for the theory, or from a molecule that the method binds by under 3kT. They haven't been checked against measurements, and aren't rates of growth or etching.", "tables": [{"of": "From the gas over the saddle. It's for a free site and an ideal gas at 1 Torr, and holds while adsorbed molecules mostly desorb again. None is given where they would mostly fill the site.", "rates": [{"celsius": 25, "log10_per_second": {"r²SCAN+rVV10": -20.5, "CCSD(T) on a cluster": -25.6, "HSE06-D3(BJ)": -23.4, "rev-vdW-DF2": -21.0, "RPBE": -30.0, "ωB97M-V": -23.3}, "spread_in_decades": 5.1}, {"celsius": 250, "log10_per_second": {"r²SCAN+rVV10": -10.8, "CCSD(T) on a cluster": -13.7, "HSE06-D3(BJ)": -12.4, "rev-vdW-DF2": -11.1, "RPBE": -16.2, "ωB97M-V": -12.3}, "spread_in_decades": 2.9}, {"celsius": 600, "log10_per_second": {"r²SCAN+rVV10": -5.4, "CCSD(T) on a cluster": -7.1, "HSE06-D3(BJ)": -6.4, "rev-vdW-DF2": -5.6, "RPBE": -8.6, "ωB97M-V": -6.4}, "spread_in_decades": 1.7}]}, {"of": "From the path's start over the saddle. The molecule can desorb instead, so this doesn't rank gases by how readily they react.", "rates": [{"celsius": 25, "log10_per_second": {"r²SCAN+rVV10": -14.4, "CCSD(T) on a cluster": -19.4, "HSE06-D3(BJ)": -17.2, "rev-vdW-DF2": -14.7, "RPBE": null, "ωB97M-V": -17.2}, "spread_in_decades": 5.0}, {"celsius": 250, "log10_per_second": {"r²SCAN+rVV10": -3.7, "CCSD(T) on a cluster": -6.5, "HSE06-D3(BJ)": -5.3, "rev-vdW-DF2": -3.9, "RPBE": null, "ωB97M-V": -5.3}, "spread_in_decades": 2.8}]}, {"of": "Backwards from the path's end over the saddle.", "rates": [{"celsius": 25, "log10_per_second": {"r²SCAN+rVV10": -14.4, "CCSD(T) on a cluster": -18.4, "HSE06-D3(BJ)": -14.3, "rev-vdW-DF2": -13.1, "RPBE": -12.7, "ωB97M-V": -17.9}, "spread_in_decades": 5.3}, {"celsius": 250, "log10_per_second": {"r²SCAN+rVV10": -2.6, "CCSD(T) on a cluster": -4.8, "HSE06-D3(BJ)": -2.5, "rev-vdW-DF2": -1.8, "RPBE": -1.6, "ωB97M-V": -4.6}, "spread_in_decades": 3.0}, {"celsius": 600, "log10_per_second": {"r²SCAN+rVV10": 3.8, "CCSD(T) on a cluster": 2.4, "HSE06-D3(BJ)": 3.8, "rev-vdW-DF2": 4.2, "RPBE": 4.3, "ωB97M-V": 2.5}, "spread_in_decades": 1.8}]}]}, "notes": ["A separate search over sites and conformers found no product of this equation alone that lies more than 0.05 eV below this path's."], "states": {"about": "All of these are r²SCAN+rVV10's, unless a key names another method. An atom's number is its place in the cell, and a bonded neighbour is any atom within about 1.3 times the sum of the covalent radii, which at a saddle can be a mere contact. Energies count from the surface before the step, with any arriving gas far away. An imaginary wavenumber is from DFT's curvature along a direction that the optimiser's model gave, so its size is a lower limit. Stiff vibrations are the harmonic ones above 1300 cm⁻¹, of the atoms around the reacting bonds alone. Bader's charges are left out where their basins were doubtful, and on a slab with covalent bonds between like atoms, where their signs can mislead. Löwdin's are on another scale, and are too positive by the electrons that their orbitals miss, as their mean shows. A slab's gap and edges are those of the whole thin slab at its k-points, surface states and underside included, so they aren't the material's own. Those points omit Γ, so they can overstate even the slab's gap, and serve only to compare states. Where a molecule has no bound empty level, its LUMO is a state of its box. The dipole is the whole cell's, and is positive where its positive end is on top.", "in_order": [{"state": "the surface before the step", "is": "a minimum", "lengths_Å": {"Si46–Si37": 2.35}, "stiff_vibrations_per_cm": [2150, 2153], "bonded_neighbours_Å": {"Si37": "Si46 2.35, Si50 2.35, Si49 2.35, Si31 2.35", "Si46": "F72 1.62, Si37 2.35, Si45 2.35, Si43 2.35"}, "loewdin_charges_e": {"Si37": -0.02, "Si46": 0.7, "mean of all atoms": 0.04}, "gap_eV": {"r²SCAN+rVV10": 1.41, "HSE06-D3(BJ)": 1.84}, "band_edges_from_the_vacuum_eV": {"r²SCAN+rVV10": {"highest_filled": -5.24, "lowest_empty": -3.83}, "HSE06-D3(BJ)": {"highest_filled": -5.48, "lowest_empty": -3.65}}, "dipole_e_Å": -0.13}, {"state": "the arriving gas", "is": "a molecule of H₂O", "lengths_Å": {"O73–H74": 0.96}, "stiff_vibrations_per_cm": [1643, 3811, 3912], "bonded_neighbours_Å": {"O73": "H74 0.96, H75 0.96", "H74": "O73 0.96"}, "loewdin_charges_e": {"O73": -0.73, "H74": 0.43, "mean of all atoms": 0.04}, "homo_lumo_gap_eV": {"r²SCAN+rVV10": 7.22, "HSE06-D3(BJ)": 7.97}}, {"state": "the path's start", "is": "a minimum", "energy_eV": -0.21, "lengths_Å": {"Si46–O73": 4.0, "Si37–H74": 5.34, "O73–H74": 0.96, "Si46–Si37": 2.35}, "stiff_vibrations_per_cm": [1648, 2150, 2185, 3771, 3886], "bonded_neighbours_Å": {"Si37": "Si46 2.35, Si50 2.35, Si49 2.35, Si31 2.36", "Si46": "F72 1.63, Si43 2.34, Si37 2.35, Si45 2.35", "O73": "H74 0.96, H75 0.96", "H74": "O73 0.96"}, "loewdin_charges_e": {"Si37": -0.02, "Si46": 0.68, "O73": -0.73, "H74": 0.42, "mean of all atoms": 0.04}, "gap_eV": {"r²SCAN+rVV10": 1.41, "HSE06-D3(BJ)": 1.84}, "dipole_e_Å": -0.08}, {"state": "the saddle", "is": "a saddle", "energy_eV": 1.43, "lengths_Å": {"Si46–O73": 1.78, "Si37–H74": 1.79, "O73–H74": 1.18, "Si46–Si37": 3.02}, "angles_deg": {"H74–O73–Si46": 84, "Si37–Si46–O73": 69, "O73–H74–Si37": 158, "Si46–Si37–H74": 41}, "imaginary_wavenumber_per_cm": 972, "stiff_vibrations_per_cm": [1504, 2112, 2136, 3692], "bonded_neighbours_Å": {"Si37": "H74 1.79, Si31 2.33, Si50 2.33, Si49 2.34", "Si46": "F72 1.64, O73 1.78, Si43 2.33, Si45 2.34", "O73": "H75 0.97, H74 1.18, Si46 1.78", "H74": "O73 1.18, Si37 1.79"}, "loewdin_charges_e": {"Si37": -0.21, "Si46": 0.99, "O73": -0.62, "H74": 0.27, "mean of all atoms": 0.04}, "gap_eV": {"r²SCAN+rVV10": 1.31, "HSE06-D3(BJ)": 1.73}, "dipole_e_Å": 0.15}, {"state": "the path's end", "is": "a minimum", "energy_eV": -0.26, "lengths_Å": {"Si46–O73": 1.66, "Si37–H74": 1.5, "O73–H74": 2.32, "Si46–Si37": 3.25}, "stiff_vibrations_per_cm": [2060, 2162, 2165, 3832], "bonded_neighbours_Å": {"Si37": "H74 1.50, Si31 2.31, Si50 2.33, Si49 2.33", "Si46": "F72 1.63, O73 1.66, Si45 2.37, Si43 2.37", "O73": "H75 0.96, Si46 1.66", "H74": "Si37 1.50"}, "loewdin_charges_e": {"Si37": 0.21, "Si46": 1.12, "O73": -0.76, "H74": -0.11, "mean of all atoms": 0.04}, "gap_eV": {"r²SCAN+rVV10": 1.48, "HSE06-D3(BJ)": 1.9}, "dipole_e_Å": 0.07}]}, "structures": {"about": "Positions in Å of the reacting groups and the atoms that hold them, with the vacuum along +z. The minima and saddles are r²SCAN+rVV10's. The slab is periodic in its plane, so two bonded atoms may be printed a cell apart.", "the path's start": "Si31 5.76 5.55 11.41; Si37 5.78 5.55 13.77; Si43 1.91 5.55 13.76; Si45 3.85 2.21 13.77; Si46 3.84 4.44 14.49; Si49 7.70 4.44 14.55; Si50 5.77 7.77 14.53; F72 3.82 4.46 16.12; O73 5.98 3.34 17.68; H74 5.66 2.62 18.24; H75 5.18 3.75 17.33", "the saddle": "Si31 5.75 5.53 11.40; Si37 5.72 5.52 13.73; Si43 1.88 5.59 13.82; Si45 3.83 2.17 13.80; Si46 3.32 4.14 14.94; Si49 7.69 4.49 14.46; Si50 5.78 7.73 14.48; F72 2.33 3.55 16.10; O73 4.44 4.70 16.21; H74 5.17 4.91 15.32; H75 4.67 4.04 16.88", "the path's end": "Si31 5.83 5.58 11.31; Si37 5.84 5.59 13.62; Si43 1.85 5.52 13.85; Si45 3.78 2.16 13.86; Si46 3.32 4.14 15.08; Si49 7.64 4.41 14.51; Si50 5.71 7.73 14.51; F72 2.34 3.57 16.25; O73 4.49 4.81 16.05; H74 4.55 4.83 13.73; H75 4.31 4.70 16.99"}, "run_times": ["r²SCAN+rVV10 relaxation, with the learned potential PET-MAD choosing the steps, 8 runs (72 to 75 atoms): 26 to 163 s each on 16 vCPUs (AMD EPYC, Intel Xeon).", "r²SCAN+rVV10 single point, with a search for lower electronic states, 12 runs (72 to 75 atoms): 39 to 136 s each on 16 vCPUs (AMD EPYC, Intel Xeon).", "search for the step's paths with the learned potential PET-MAD and D3(BJ) (75 atoms): 658 s on 16 vCPUs (AMD EPYC).", "starts for a second search with the learned potential PET-MAD and D3(BJ) (75 atoms): 163 s on 8 vCPUs (AMD EPYC).", "searches for saddles and their ends with a learned potential, and not DFT (75 atoms): 25 s on one shared H100.", "single points on a second search's paths with the learned potential PET-MAD and D3(BJ) (75 atoms): 33 s on 4 vCPUs (AMD EPYC).", "r²SCAN+rVV10 relaxation of a molecule in the DFT code, with the learned potential PET-MAD choosing the steps (3 atoms): 12 s on 8 vCPUs (AMD EPYC).", "r²SCAN+rVV10 single point of a molecule in the DFT code, with a search for lower electronic states, 2 runs (3 atoms): 12 to 22 s each on 8 vCPUs (AMD EPYC).", "r²SCAN+rVV10 search for saddles and their ends in the DFT code, with the learned potential PET-MAD choosing the steps (75 atoms): 862 s on 16 vCPUs (Intel Xeon).", "search for the lowest product with the learned potential PET-MAD and D3(BJ) (75 atoms): 193 s on 16 vCPUs (AMD EPYC).", "first guesses at the step's saddles with the learned potential PET-MAD and D3(BJ) (75 atoms): 117 s on 16 vCPUs (Intel Xeon).", "relaxations with a learned potential, and not DFT (75 atoms): 24 s on one shared H100.", "checks of the proposed structures with the learned potential PET-MAD and D3(BJ) (75 atoms): 13 s on 8 vCPUs (AMD EPYC).", "rev-vdW-DF2 single point of a molecule in the DFT code, with a search for lower electronic states (3 atoms): 13 s on 8 vCPUs (AMD EPYC).", "RPBE single point of a molecule in the DFT code, with a search for lower electronic states (3 atoms): 6 s on 8 vCPUs (AMD EPYC).", "HSE06-D3(BJ) single point of a molecule in the DFT code, with a search for lower electronic states (3 atoms): 12 s on 8 vCPUs (AMD EPYC).", "ωB97M-V single point of a molecule in the DFT code, with a search for lower electronic states (3 atoms): 32 s on 8 vCPUs (AMD EPYC).", "rev-vdW-DF2 single point, with a search for lower electronic states (72 atoms): 33 s on 16 vCPUs (AMD EPYC).", "RPBE single point, with a search for lower electronic states (72 atoms): 32 s on 16 vCPUs (AMD EPYC).", "HSE06-D3(BJ) single point, with a search for lower electronic states (72 atoms): 19 s on one H200.", "ωB97M-V single point, with a search for lower electronic states (72 atoms): 43 s on one H100.", "rev-vdW-DF2 single points on 3 structures in the DFT code, with a search for lower electronic states (75 atoms): 92 s on 16 vCPUs (AMD EPYC).", "RPBE single points on 3 structures in the DFT code, with a search for lower electronic states (75 atoms): 75 s on 16 vCPUs (AMD EPYC).", "HSE06-D3(BJ) single points on 3 structures in the DFT code, with a search for lower electronic states (75 atoms): 40 s on one H200.", "ωB97M-V single points on 3 structures in the DFT code, with a search for lower electronic states (75 atoms): 114 s on one H200.", "r²SCAN+rVV10 single points on 3 structures in the DFT code, with a search for lower electronic states (75 atoms): 905 s on 16 vCPUs (Intel Xeon).", "r²SCAN+rVV10 force constants by finite differences in the DFT code, 4 runs (72 to 75 atoms): 373 to 762 s each on 16 vCPUs (AMD EPYC, Intel Xeon).", "r²SCAN+rVV10 force constants by finite differences in the DFT code (3 atoms): 34 s on 8 vCPUs (AMD EPYC).", "single points of a molecule or a capped cluster in HSE06-D3(BJ), ωB97M-V, r²SCAN+rVV10, in a triple-zeta basis, in the DFT code, 5 runs (3 to 26 atoms): 4 to 44 s each on 8 vCPUs (AMD EPYC, Intel Xeon).", "CCSD(T) of a molecule or a capped cluster in a triple-zeta basis, with MP2 in a quadruple-zeta one, in the DFT code (23 atoms): 191 s on 16 vCPUs (AMD EPYC).", "CCSD(T) of a molecule or a capped cluster in a triple-zeta basis, with MP2 in a quadruple-zeta one, in the DFT code (3 atoms): 4 s on 8 vCPUs (AMD EPYC).", "CCSD(T) of a molecule or a capped cluster in a triple-zeta basis, with MP2 in a quadruple-zeta one, in the DFT code, 3 runs (26 atoms): 89 to 198 s each on 32 vCPUs (AMD EPYC, Intel Xeon)."]}